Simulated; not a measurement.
{"formula": "CaHf(BO3)2", "space_group": "R-3", "property": "spin–orbit splittings at the band edges", "method": {"name": "r²SCAN with spin–orbit coupling", "program": "dft", "known_error": "In our tests on 11 semiconductors with no atom heavier than tellurium, r²SCAN's split-off energies were typically 5% under the measured ones (in Carrier and Wei, arXiv:cond-mat/0403409), while its gaps are usually too narrow, and its spin splittings have had only one test against measurement (Sakano et al., arXiv:1205.3005)."}, "notes": ["The bands, and so the gap, were made self-consistent with spin–orbit coupling, with no atom moved.", "The crystal has an inversion, which with time reversal keeps every level twofold, so no band's spins are split.", "Coordinates of k are in the reciprocal axes of the conventional cell.", "The remaining notes are on the crystal's structure and ground state.", "The gap in r²SCAN is typically 20 to 30% too narrow, by our tests."], "values": {"r²SCAN_gap_without_the_coupling_eV": 5.71, "r²SCAN_gap_with_the_coupling_eV": 5.69, "valence_top_at": "zone-boundary point k = (0, 0.5, 1)", "conduction_bottom_at": "zone-boundary point k = (0, 0.5, 1)", "valence_spin_splitting_meV": 0, "valence_spin_splitting_coefficient_α_eV_Å": 0, "conduction_spin_splitting_meV": 0, "conduction_spin_splitting_coefficient_α_eV_Å": 0}, "structure": {"cell": {"a": 4.924, "c": 16.055}, "sites": [["Ca", "3a", 0, 0, 0], ["Hf", "3b", 0, 0, 0.5], ["B", "6c", 0, 0, 0.243], ["O", "18f", 0.0381, 0.4064, 0.9102]], "relaxed_in": "r²SCAN", "starting_structure": "a calculated one, made by putting other elements into a structure from the Materials Project or the Crystallography Open Database and relaxing it with the learned potential PET-OMat"}, "ground_state": {"method": "r²SCAN", "program": "dft", "energy_above_hull_meV_per_atom": 0, "magnetic_order": "none"}, "notes_on_the_results": {"notes": ["Without the coupling, neither edge is a threefold level that lies clear of the other bands, so no split-off energy is given."]}, "run_times": {"this_property": ["r²SCAN+SOC single point with band energies (10 atoms, 98 k-points, with a search for the band edges over many further k-points): 8 s on 16 vCPUs (AMD EPYC)."]}}